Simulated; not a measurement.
{"formula": "Y2RuGa3", "space_group": "R-3m", "property": "orbital make-up of the electronic states", "method": {"name": "r²SCAN, with Löwdin's projections of the states", "program": "our DFT code", "known_error": "In our tests on 61 crystals, our DFT code and VASP agreed within 0.05 eV on a centre and 1 point on a share nine times in ten, but another choice of orbitals often changes a share by 10 to 60% of itself, and typically moves a centre by 0.1 eV, or by 0.3 for an early metal's d and 0.7 for a metal's p."}, "notes": ["Our DFT code projects the states on free atoms' orbitals, made orthogonal by Löwdin's method, and our own script averages over energy, so counts and shares are approximate.", "A shell's centre is the mean energy of the middle 80% of its filled states, over all its element's atoms, and its marks are the means around their 10% and 90% points. Its count includes its share of the bonds, so a formally empty shell has one too.", "Energies are from the Fermi level, and states are counted down to −12 eV, or −17 for Y 4d, Ga 4s and Ga 4p. A shell may have gaps between its marks, so its centre is a mean and needn't be a level. Weight in a distant band can pull a mark far out, and the centre too.", "Densities of states are of both spins, and are converged to about 5%, except beside narrow peaks and in dips. Those at the Fermi level are averaged over about 0.1 eV, so beside a steep edge they take in its tail.", "The rest of the states lies in shells that aren't named, such as most elements' outer s, or in no orbital, as between the atoms. Most metals' empty p shells aren't projected on, so their neighbours' counts and shares take in part of that weight.", "The d shell of Y is wide enough to take in part of the neighbours' states, so its weight in the filled states and at the Fermi level can be too high."], "structure": {"cell": {"a": 5.425, "c": 13.077}, "sites": [["Y", "6c", 0, 0, 0.3735], ["Ru", "3a", 0, 0, 0], ["Ga", "9d", 0.5, 0, 0.5]], "relaxed_in": "r²SCAN", "starting_structure": "a calculated one from the Alexandria database"}, "values": {"filled_shells": {"Y 4d": {"electrons_per_atom": 2.1, "centre_eV": -2.31, "lower_mark_eV": -6.5, "upper_mark_eV": -0.4}, "Ru 4d": {"electrons_per_atom": 7.4, "centre_eV": -2.1, "lower_mark_eV": -3.8, "upper_mark_eV": -0.6}, "Ga 4s": {"electrons_per_atom": 1.0, "centre_eV": -6.89, "lower_mark_eV": -9.5, "upper_mark_eV": -3.0}, "Ga 4p": {"electrons_per_atom": 2.3, "centre_eV": -3.15, "lower_mark_eV": -7.5, "upper_mark_eV": -0.7}}, "states_at_the_fermi_level_per_eV_per_atom": 0.6, "mean_states_per_eV_per_atom_in_ranges_from_the_fermi_level": {"−1.5 to 0 eV": 0.59, "−0.3 to 0 eV": 0.6, "0 to 0.3 eV": 0.5, "0 to 1.5 eV": 0.63}, "shares_at_the_fermi_level_percent": {"Ru 4d": 37, "Y 4d": 34, "Ga 4p": 22, "Ga 4s": 2, "the rest": 5}, "states_at_the_fermi_level_per_eV_per_atom_of_its_element": {"Y 4d": 0.61, "Ru 4d": 1.32, "Ga 4s": 0.026, "Ga 4p": 0.27}}, "ground_state": {"method": "r²SCAN", "program": "our DFT code", "energy_above_hull_meV_per_atom": 67, "magnetic_order": "none"}, "notes_on_the_results": {"notes": ["Within 1.5 eV of the Fermi level the density of states, per eV and atom and averaged over about 0.1 eV, is highest (0.91) at +0.55 eV. Within 1.5 eV of the Fermi level it is lowest (0.47) at +0.20 eV.", "The remaining notes are on the crystal's structure and ground state.", "The crystal lies 67 meV per atom above another structure of this formula, one from Alexandria in space group P6_3/mmc."]}, "run_times": {"this_property": ["Our DFT code, r²SCAN single point with density of states (6 atoms, 8×8×8 k-mesh, 15×15×15 k-mesh for the density of states): 7 s on 16 vCPUs (AMD EPYC)."]}}